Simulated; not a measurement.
{"formula": "CeCrSbO6", "space_group": "P-31c", "property": "Mössbauer parameters", "of": {"nucleus": "121Sb"}, "method": {"name": "r²SCAN", "program": "dft", "known_error": "In our tests its isomer shifts missed 16 measured ones by 0.5 mm/s on average, and its quadrupole couplings missed 83 measured ones of various elements, three of them Sb's, by 10% in the median."}, "notes": ["The parameters are for atoms at rest. Velocities are for the γ ray of 37.13 keV. They are calculated without the U, on the structure and in the magnetic order that r²SCAN+U gave. The coupling is eQVzz, for the ground level's tabulated quadrupole moment Q of −543 mb (Stone, IAEA, INDC(NDS)-0833, 2021).", "The hyperfine field rests on the calculated magnetic order, leaves out its orbital and dipolar parts, and isn't given as a value. At Sb in Pd₂MnSb it was 15% too large (Phys. Rev. C 13, OSTI 7362589).", "The isomer shift is against InSb, from the density at the nucleus by a straight line that is fitted to the measured shifts of 16 sites. In our tests that line put InSb itself at +0.47 mm/s, and not at zero. How well it ranks similar crystals hasn't been tested.", "Spin–orbit coupling is left out, which can move the gradients at and beside Ce and Sb. In our tests it moved some heavy elements' by next to nothing, and Bi's in Bi₂Se₃ by over half.", "The gradients are those of the magnetic state, whose order, uneven filling of the orbitals or slight distortion can give a site a gradient or an asymmetry that the structure's symmetry forbids.", "The remaining notes are on the crystal's structure and ground state.", "In our tests on oxides, the gap in r²SCAN with a U missed measured ones by 0.5 eV on average, and was about as often too wide as too narrow.", "r²SCAN+U can choose the wrong magnetic order, or give one to a crystal that really has none."], "structure": {"cell": {"a": 5.162, "c": 9.775}, "sites": [["Ce", "2b", 0, 0, 0], ["Cr", "2c", "1/3", "2/3", 0.25], ["Sb", "2d", "2/3", "1/3", 0.25], ["O", "12i", 0, 0.3572, 0.639]], "relaxed_in": "r²SCAN+U (U = 1 eV on Ce and 1 eV on Cr)", "starting_structure": "a calculated one from the Alexandria database"}, "values": {"sites": {"Sb": {"isomer_shift_mm_per_s": 7.74, "quadrupole_coupling_mm_per_s": -1.53, "Vzz_1e21_V_per_m2": 3.49, "asymmetry": 0.01, "Vzz_axis": "along c", "contact_hyperfine_field_T": null}}}, "ground_state": {"method": "r²SCAN+U", "program": "dft", "energy_above_hull_meV_per_atom": 40, "magnetic_order": "antiferromagnetic"}, "notes_on_the_results": {"notes": ["At Sb the calculation gives a contact hyperfine field of size 14.3 T.", "By Löwdin's projections, Sb's valence shell holds 1.00 s and 1.77 p electrons, of which the p orbital along the axis of Vzz holds 0.58 electrons, and the two across it 0.60 each on average. These counts move charge from anions to cations, so they compare only between sites with like neighbours, and to about 0.03 electron. In our tests an imbalance of under 0.2 electron followed the gradient poorly. In a few test crystals an s electron was worth about −19 mm/s of shift, and a p electron +1."]}, "run_times": {"this_property": ["r²SCAN single point, 2 runs (36 atoms, spin-polarised): 11 s (24 k-points) and 51 s (90 k-points) on 16 vCPUs (Intel Xeon).", "r²SCAN single point with electric field gradients (36 atoms, 90 k-points, spin-polarised): 77 s on 16 vCPUs (Intel Xeon).", "r²SCAN single point (36 atoms, 90 k-points, spin-polarised): 2.4 min on 16 vCPUs (Intel Xeon).", "Together these used 75 vCPU-minutes."]}}